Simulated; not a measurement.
{"title": "HF breaking the last Si–C back bond of (*CH₂)Si(CH₃)₃, with NH₃ as the proton's relay, on α-cristobalite SiO₂(101) with 4.9 single silanols per nm²", "sort": "cleavage of the last back bond", "process": "chemical etching, by neutral molecules or atoms in a vacuum, with no ions, light or solvent", "equation": "(*CH₂)Si(CH₃)₃ + HF(g) + NH₃(g) → *CH₃ + NH₃(g) + SiF(CH₃)₃(g)", "notation": "A star marks an atom that is bound to the rest of the solid, a dot a dangling bond, and (g) one molecule or atom in the gas.", "surface": "α-cristobalite SiO₂(101) with 4.9 single silanols per nm². In place of one OH, a further Si atom with CH₃, CH₃ and CH₃ was bound to the surface through CH₂.", "molecules": ["HF, hydrogen fluoride", "NH₃, ammonia"], "series": [{"series": "A molecule breaks one of a surface atom's bonds (the etchant: HF; the surface: α-cristobalite SiO₂(101) with 4.9 single silanols per nm²; the site: 1; the bond: to *CH₂ (a back bond); the atom's end groups: (CH₃)₃; the atom's bonds to the solid: 1; the added atom: Si through CH₂)", "what_changes": "the proton's relay", "here": "NH₃"}, {"series": "A molecule breaks one of a surface atom's bonds (the etchant: HF; the proton's relay: NH₃; the surface: α-cristobalite SiO₂(101) with 4.9 single silanols per nm²; the site: 1; the bond: to *CH₂ (a back bond); the atom's bonds to the solid: 1; the added atom: Si through CH₂)", "what_changes": "the atom's end groups", "here": "(CH₃)₃"}], "method": {"slab": "The slab was cut from the bulk crystal, with two sheets of tetrahedra. Its lowest layers are held at the bulk's places, and their cut bonds are capped with H. Its top was annealed with the learned potential PET-MAD-S 1.6, and r²SCAN+rVV10 then chose among several forms. For this record DFT relaxed all but the 40 held atoms of the slab's 126 (Si₃₃C₄H₂₆O₆₃), in a periodic cell of 12.86 by 12.86 Å at 99° (1.63 nm²) that is 27.5 Å high. The cell's sides and the held atoms' places were set beforehand, with our DFT code, another plane-wave PAW code.", "dft": "Plane-wave PAW DFT in VASP 6.6.1, with a cutoff of 500 eV, the Γ point alone, Gaussian smearing of 0.01 eV and a dipole correction. Each gas is one molecule in a box, at the same cutoff. The PAW datasets are VASP's C_GW_new, F_GW_new, H_GW, N_GW_new, O_GW_new and Si, whose projectors are applied in real space on slabs. Structures were converged on r²SCAN+rVV10's own forces, to 0.03 eV/Å unless a doubt says otherwise, by our optimiser, in which a learned potential only chooses the next point. A few later relaxations took BFGS steps instead. Each energy is then a single point from a fresh start, with its total moment held at a whole number. Where a closed shell on a slab had orbitals that polarise easily, or a narrow gap, a start with opposed moments was tried too, and a triplet if that won, if the gap was narrow or, in r²SCAN+rVV10, if one atom had filled and empty levels close together. A molecule with a small gap was tried at other total moments. Other methods began from r²SCAN+rVV10's moments, and on a slab kept an open shell's total. The lowest state is given, and that search can miss a lower one. The values in HSE06-D3(BJ), rev-vdW-DF2 and RPBE are such single points on r²SCAN+rVV10's structures, and not those methods' own minima or saddles. RPBE has no dispersion term, so can put a state that dispersion binds, as it does a large adsorbed molecule, far too high. Short launches in RPBE start each run, seed its spins, and print the charges of r²SCAN+rVV10's orbitals, which they then hold still. Their energies and forces, of which VASP can warn, aren't used. HSE06's exact exchange is on VASP's coarser grid (PRECFOCK = Fast), which by an estimate puts about 1% of such cases off by 0.02 to 0.05 eV, or over 10% of a small value.", "search": "Paths were searched with the potential PET-MAD (PET-MAD-S 1.6, learned from r²SCAN without spin), with D3(BJ) added. From 1 choice of reacting atoms it relaxed 179 poses with the bonds half made, tried to climb from 26 of them to saddles, and drove the bonds from 16 other starts, and found 4 paths, repeats included. 2 of the lowest paths were then tried in DFT. The record gives one that runs downhill from the gas if there is one, and otherwise the lowest, preferring those without side reactions. Each saddle has a negative curvature in DFT, and was followed down on both sides. A lower path, or another reaction altogether, may exist. Any barrier between the gas and the path's start wasn't searched for in DFT. Beside those counts, a second search from 35 new starts, with another learned potential, offered DFT no further path. The lowest product was also sought by a second search, from new starts. Adsorbed forms were then sought again, by 238 relaxations on PET-MAD, this time also keeping those in which a proton passes to a base. DFT relaxed 3 of the new forms.", "clusters": "A value “on a cluster” is the slab's in HSE06-D3(BJ), plus the named method's less HSE06-D3(BJ)'s on C4H18FNSi2, which is cut from each structure around the reacting atoms, with H on its 3 cut bonds. A gas is its own cluster. Those runs are PySCF's, all-electron and scalar-relativistic (X2C), with density fitting and no counterpoise correction. The functionals are in x2c-TZVPPall with added diffuse functions, and the VV10 and rVV10 terms are evaluated on densities that were converged without them. CCSD(T) is on restricted Hartree–Fock orbitals in x2c-TZVPPall, with a frozen core, and without the empty natural orbitals that MP2 and HSE06 hardly fill. MP2 adds those orbitals and the step to x2c-QZVPPall with diffuse functions, without extrapolating. Whatever the cluster leaves out, such as most of a molecule's binding by dispersion, stays the hybrid's. As a test of the cut, the change from r²SCAN+rVV10 to HSE06-D3(BJ) in the reaction energy differs by 0.05 eV between cluster and slab, or 4% of that value. In six steps of deposition, ωB97M-V's values on a cluster lay a mean 0.07 eV (6%) from its values on the whole slab in our DFT code, mostly binding more, and 0.19 eV (25%) for one adsorption.", "zero_point_terms": "They are harmonic, from the vibrations of 14 atoms at and around the reacting bonds, with all the others held. DFT's are from central differences of 0.03 Å, which soften the turning of an X–H, so that a free H₂'s or HF's reads up to about 200i cm⁻¹. None is given for a value whose free molecule isn't wholly among those atoms."}, "known_errors": ["Where 17 saddles from the same search were set against experiments, mostly for small molecules on silicon and metals, r²SCAN+rVV10's energy from the gas was off by 0.38 eV on average (70% of their mean size), and too low in 16. Against seven measured activation energies of eliminations from silanes, halodisilanes and germanes in the gas, r²SCAN+rVV10 with zero-point terms was off by 0.18 eV on average (8%), and missed our mark on the changes between like reactions (0.28 eV off, or about 100% of their mean size). On those molecules ωB97M-V (7%) and CCSD(T) (5%) met our marks. The highest step of one atom's removal didn't predict the measured activation energies of eight whole etches of Si and SiO₂, and missed our mark. Three of those, all by halogens or their atoms, had a stage for which no path to a stable product was found, and the other five were off by 0.8 eV on average (about 80%). These checks, and any counts of repeated searches, are from calculations in our DFT code, another code. The quickest 26 of 28 steps that were searched afresh in both codes had the same sort of outcome, though in one a search found only a part of the path. Their r²SCAN+rVV10 barriers and other energies differed by a mean 0.018 eV (under 2%), and by at most 0.05 eV but for two reaction energies (0.13 and 0.28 eV), whose searches probably found different products. The other 2 weren't compared.", "In a random 44 steps with a whole barrier, a harder search from another seed moved that by a mean 0.04 eV (3%), and lowered no highest saddle by over 0.05 eV, but in two it found only a barrier 0.3 or 0.5 eV (5 or 48%) higher. Of eight with a partial or stray path, it lowered one by 1.05 eV (75% of those barriers' mean). Of 11 with no barrier, it gave a saddle in one. ", "Energies are electronic ones, extrapolated to no smearing, with no zero-point, thermal or entropy terms and no spin–orbit coupling. They hold for this slab and coverage, and the slab's size wasn't varied for this case.", "A lower adsorbed form may still lie nearby. "], "doubts": ["Some of these results are doubtful; see the notes after them."], "reacting_bonds": {"mechanism_searched": "The reacting Si atom gains F, and the C atom from which it parts gains H. The proton goes by way of NH₃, which takes it and gives up one of its own.", "site_and_mechanism": "by a relay", "bonds_to_form": ["Si112–F127", "N129–H128", "C111–H130"], "bonds_to_break": ["F127–H128", "N129–H130", "Si112–C111"]}, "outcome": "One saddle was found on the path.", "values": [{"quantity": "barrier, for a part of the step", "definition": "The energy of the saddle less that of the adsorbed complex. The path itself starts 0.31 eV above the latter, and no barrier between those two was calculated.", "eV": {"r²SCAN+rVV10": 1.87, "CCSD(T) on a cluster": 2.11, "HSE06-D3(BJ)": 2.11, "rev-vdW-DF2": 1.95, "RPBE": 2.22, "ωB97M-V on a cluster": 2.02}, "agreement": "The slab's 3 methods with dispersion span 0.24 eV, or 13% of r²SCAN+rVV10's value.", "zero_point_term_to_add_eV": {"r²SCAN+rVV10": -0.07}}, {"quantity": "saddle's energy from the gas, for a part of the step", "definition": "The energy of the saddle less that of the reactants apart. It's negative where the saddle lies below the gas's level.", "eV": {"r²SCAN+rVV10": 0.24, "CCSD(T) on a cluster": 0.72, "HSE06-D3(BJ)": 0.55, "rev-vdW-DF2": 0.36, "RPBE": 1.19, "ωB97M-V on a cluster": 0.57}, "agreement": "The slab's 3 methods with dispersion agree on the sign, and span 0.31 eV, or 129% of r²SCAN+rVV10's value. RPBE, without dispersion, has the same sign as r²SCAN+rVV10.", "zero_point_term_to_add_eV": {"r²SCAN+rVV10": 0.09}}, {"quantity": "reverse barrier, for a part of the step", "definition": "The energy of the saddle less that of the path's end.", "eV": {"r²SCAN+rVV10": 2.58, "CCSD(T) on a cluster": 2.88, "HSE06-D3(BJ)": 2.64, "rev-vdW-DF2": 2.5, "RPBE": 3.02, "ωB97M-V on a cluster": 2.74}, "agreement": "The slab's 3 methods with dispersion span 0.14 eV, or 5% of r²SCAN+rVV10's value.", "zero_point_term_to_add_eV": {"r²SCAN+rVV10": -0.09}}, {"quantity": "adsorption energy", "definition": "The energy of the adsorbed complex less that of the reactants apart. It's negative where the gas binds, before it reacts. Only places near the reacting sites were searched.", "eV": {"r²SCAN+rVV10": -1.63, "CCSD(T) on a cluster": -1.38, "HSE06-D3(BJ)": -1.55, "rev-vdW-DF2": -1.59, "RPBE": -1.03, "ωB97M-V on a cluster": -1.46}, "agreement": "The slab's 3 methods with dispersion agree on the sign, and span 0.08 eV, or 5% of r²SCAN+rVV10's value. RPBE, without dispersion, has the same sign as r²SCAN+rVV10.", "zero_point_term_to_add_eV": {"r²SCAN+rVV10": 0.16}}, {"quantity": "reaction energy", "definition": "The energy of the products apart less that of the reactants apart. It's negative where the step releases energy. The surface after was relaxed from this path's end, and may not be in its lowest form.", "eV": {"r²SCAN+rVV10": -1.31, "CCSD(T) on a cluster": -1.18, "HSE06-D3(BJ)": -1.09, "rev-vdW-DF2": -1.2, "RPBE": -1.68, "ωB97M-V on a cluster": -1.2}, "agreement": "The slab's 3 methods with dispersion agree on the sign, and span 0.22 eV, or 17% of r²SCAN+rVV10's value. RPBE, without dispersion, has the same sign as r²SCAN+rVV10."}, {"quantity": "reaction energy to the lowest product found", "definition": "The same equation's energy, to the lowest product of a separate search over sites and conformers, which a learned potential proposed and DFT relaxed. No path to that product was calculated. This case's series take this value. Its route or site: by a relay. In it C111 is bonded to H125, H130, H126 and Si81; H130 is bonded to C111.", "eV": {"r²SCAN+rVV10": -1.37, "HSE06-D3(BJ)": -1.15, "rev-vdW-DF2": -1.26, "RPBE": -1.72}, "agreement": "The slab's 3 methods with dispersion agree on the sign, and span 0.22 eV, or 16% of r²SCAN+rVV10's value. RPBE, without dispersion, has the same sign as r²SCAN+rVV10."}, {"quantity": "reaction energy before anything leaves", "definition": "The energy of the path's end less that of the reactants apart. In r²SCAN+rVV10 the path's end lies 0.22 eV above the lowest adsorbed product found.", "eV": {"r²SCAN+rVV10": -2.34, "CCSD(T) on a cluster": -2.15, "HSE06-D3(BJ)": -2.08, "rev-vdW-DF2": -2.14, "RPBE": -1.82, "ωB97M-V on a cluster": -2.17}, "agreement": "The slab's 3 methods with dispersion agree on the sign, and span 0.26 eV, or 11% of r²SCAN+rVV10's value. RPBE, without dispersion, has the same sign as r²SCAN+rVV10.", "zero_point_term_to_add_eV": {"r²SCAN+rVV10": 0.18}}, {"quantity": "desorption energy of what leaves", "definition": "The energy of the products apart less that of the path's end. It includes the surface's relaxation afterwards, and no barrier to it was searched for. In r²SCAN+rVV10 the path's end lies 0.22 eV above the lowest adsorbed product found.", "eV": {"r²SCAN+rVV10": 1.03, "CCSD(T) on a cluster": 0.97, "HSE06-D3(BJ)": 0.99, "rev-vdW-DF2": 0.94, "RPBE": 0.14, "ωB97M-V on a cluster": 0.98}, "agreement": "The slab's 3 methods with dispersion agree on the sign, and span 0.09 eV, or 9% of r²SCAN+rVV10's value. RPBE, without dispersion, has the same sign as r²SCAN+rVV10."}, {"quantity": "reaction energy to the lowest adsorbed product found", "definition": "The energy of a lower form of the path's end less that of the reactants apart. DFT had met it in this case's searches, and relaxed it again, but no path to it is given. The atoms that are to leave lie up to 8.9 Å from their places at the path's end, and the others up to 1.9 Å. No bond's length differs by over 15%.", "eV": {"r²SCAN+rVV10": -2.56, "HSE06-D3(BJ)": -2.39, "rev-vdW-DF2": -2.39, "RPBE": -1.92}, "agreement": "The slab's 3 methods with dispersion agree on the sign, and span 0.17 eV, or 7% of r²SCAN+rVV10's value. RPBE, without dispersion, has the same sign as r²SCAN+rVV10.", "zero_point_term_to_add_eV": {"r²SCAN+rVV10": 0.2}}, {"quantity": "desorption energy from the lowest adsorbed product found", "definition": "The energy of the products apart less that of this adsorbed product. It includes the surface's relaxation afterwards, and no barrier to it was searched for. Here the surface was relaxed from this product, and in r²SCAN+rVV10 lies 0.06 eV below the path's own surface after the step.", "eV": {"r²SCAN+rVV10": 1.19, "HSE06-D3(BJ)": 1.24, "rev-vdW-DF2": 1.14, "RPBE": 0.2}, "agreement": "The slab's 3 methods with dispersion agree on the sign, and span 0.10 eV, or 8% of r²SCAN+rVV10's value. RPBE, without dispersion, has the same sign as r²SCAN+rVV10."}], "notes": ["Where two minima follow each other on the path, the saddle between them wasn't located. They can differ in conformation or in bonding.", "No rate is given, since the barrier or the vibrations that were calculated don't support one."], "states": {"about": "All of these are r²SCAN+rVV10's, unless a key names another method. An atom's number is its place in the cell, and a bonded neighbour is any atom within about 1.3 times the sum of the covalent radii, which at a saddle can be a mere contact. Energies count from the surface before the step, with any arriving gas far away. An imaginary wavenumber is from DFT's curvature along a direction that the optimiser's model gave, so its size is roughly a lower limit. Stiff vibrations are the harmonic ones above 1300 cm⁻¹, of the atoms around the reacting bonds alone. A slab's gap and edges are those of the whole thin slab at its k-points, surface states and underside included, so they aren't the material's own. Where a molecule has no bound empty level, its LUMO is a state of its box. The dipole is the whole cell's, and is positive where its positive end is on top. Bader's charges are from VASP's smooth valence density, in basins that critic2 found, and in tests lay up to 0.23 e from those of our DFT code (about 6% of Si's, and 10% of H's). ", "in_order": [{"state": "the surface before the step", "is": "a minimum", "lengths_Å": {"Si112–C111": 1.89}, "stiff_vibrations_per_cm": [1389, 3019, 3069], "bonded_neighbours_Å": {"C111": "H125 1.10, H126 1.10, Si81 1.83, Si112 1.89", "Si112": "C121 1.87, C113 1.87, C117 1.87, C111 1.89"}, "bader_charges_e": {"C111": -1.47, "Si112": 2.78}, "gap_eV": {"r²SCAN+rVV10": 5.77, "HSE06-D3(BJ)": 6.5}, "band_edges_from_the_vacuum_eV": {"r²SCAN+rVV10": {"highest_filled": -7.14, "lowest_empty": -1.37}, "HSE06-D3(BJ)": {"highest_filled": -7.78, "lowest_empty": -1.28}}, "dipole_e_Å": 0.15, "angles_deg": {"Si112–C111–Si81": 117}}, {"state": "the first arriving gas", "is": "a molecule of HF", "lengths_Å": {"F127–H128": 0.92}, "stiff_vibrations_per_cm": [4055], "bonded_neighbours_Å": {"F127": "H128 0.92", "H128": "F127 0.92"}, "bader_charges_e": {"F127": -0.77, "H128": 0.77}, "homo_lumo_gap_eV": {"r²SCAN+rVV10": 9.72, "HSE06-D3(BJ)": 10.73}}, {"state": "the second arriving gas", "is": "a molecule of NH₃", "lengths_Å": {"N129–H130": 1.01}, "stiff_vibrations_per_cm": [1663, 1665, 3449, 3570, 3574], "bonded_neighbours_Å": {"N129": "H131 1.01, H130 1.01, H132 1.01", "H130": "N129 1.01"}, "bader_charges_e": {"N129": -1.23, "H130": 0.41}, "homo_lumo_gap_eV": {"r²SCAN+rVV10": 6.21, "HSE06-D3(BJ)": 6.75}}, {"state": "the adsorbed complex", "is": "a minimum off the path, the lowest that was found with the gas whole, which may lie at another site", "energy_eV": -1.63, "lengths_Å": {"N129–H128": 1.32, "F127–H128": 1.11, "N129–H130": 1.02, "F127–H102": 1.53, "H130–O97": 2.02}, "bonded_neighbours_Å": {"O97": "H101 0.97, Si73 1.63", "H102": "O98 1.00", "F127": "H128 1.11", "H128": "F127 1.11, N129 1.32", "N129": "H131 1.01, H132 1.02, H130 1.02, H128 1.32", "H130": "N129 1.02"}, "bader_charges_e": {"O97": -1.48, "H102": 0.71, "F127": -0.8, "H128": 0.67, "N129": -1.28, "H130": 0.51, "sum over the atoms from the gas": 0.02}, "gap_eV": {"r²SCAN+rVV10": 5.64, "HSE06-D3(BJ)": 6.4}, "dipole_e_Å": 0.11}, {"state": "the path's start", "is": "a minimum", "energy_eV": -1.32, "lengths_Å": {"Si112–F127": 4.3, "N129–H128": 1.41, "C111–H130": 3.71, "F127–H128": 1.05, "N129–H130": 1.02, "Si112–C111": 1.88}}, {"state": "intermediate 1", "is": "a minimum", "energy_eV": -1.58, "lengths_Å": {"Si112–F127": 4.15, "N129–H128": 1.02, "C111–H130": 3.12, "F127–H128": 3.01, "N129–H130": 1.12, "Si112–C111": 1.89}}, {"state": "the saddle", "is": "a saddle", "energy_eV": 0.24, "lengths_Å": {"Si112–F127": 1.9, "N129–H128": 1.02, "C111–H130": 1.42, "F127–H128": 2.79, "N129–H130": 1.36, "Si112–C111": 2.16}, "angles_deg": {"H128–F127–Si112": 80, "C111–Si112–F127": 78, "F127–H128–N129": 87, "H130–N129–H128": 110, "N129–H130–C111": 169, "Si112–C111–H130": 74}, "imaginary_wavenumber_per_cm": 1143, "bonded_neighbours_Å": {"C111": "H126 1.09, H125 1.11, Si81 1.85, Si112 2.16", "Si112": "C117 1.87, C113 1.89, C121 1.91, C111 2.16, F127 1.90", "F127": "Si112 1.90", "H128": "N129 1.02", "N129": "H128 1.02, H132 1.02, H131 1.02", "H130": "none"}, "bader_charges_e": {"C111": -1.26, "Si112": 2.81, "F127": -0.87, "H128": 0.47, "N129": -1.26, "H130": 0.41}, "gap_eV": {"r²SCAN+rVV10": 4.91, "HSE06-D3(BJ)": 5.61}, "dipole_e_Å": 0.15}, {"state": "the path's end", "is": "a minimum", "energy_eV": -2.34, "lengths_Å": {"Si112–F127": 1.63, "N129–H128": 1.01, "C111–H130": 1.09, "F127–H128": 3.88, "N129–H130": 3.05, "Si112–C111": 4.97}, "bonded_neighbours_Å": {"C111": "H130 1.09, H126 1.09, H125 1.09, Si81 1.84", "Si112": "F127 1.63, C117 1.85, C121 1.86, C113 1.86", "F127": "Si112 1.63", "H128": "N129 1.01", "N129": "H132 1.01, H128 1.01, H131 1.02", "H130": "C111 1.09"}, "bader_charges_e": {"C111": -0.73, "Si112": 2.9, "F127": -0.87, "H128": 0.45, "N129": -1.23, "H130": -0.02}, "gap_eV": {"r²SCAN+rVV10": 6.28, "HSE06-D3(BJ)": 7.11}, "dipole_e_Å": 0.57}, {"state": "the surface after the step", "is": "a minimum", "lengths_Å": {"C111–H130": 1.09}, "stiff_vibrations_per_cm": [1432, 1441, 3027, 3109, 3118], "bonded_neighbours_Å": {"C111": "H125 1.09, H126 1.09, H130 1.09, Si81 1.83", "H130": "C111 1.09"}, "bader_charges_e": {"C111": -0.7, "H130": -0.04}, "gap_eV": {"r²SCAN+rVV10": 6.58, "HSE06-D3(BJ)": 7.49}, "band_edges_from_the_vacuum_eV": {"r²SCAN+rVV10": {"highest_filled": -7.98, "lowest_empty": -1.4}, "HSE06-D3(BJ)": {"highest_filled": -8.82, "lowest_empty": -1.33}}, "dipole_e_Å": 0.14}, {"state": "the first leaving gas", "is": "a molecule of NH₃", "lengths_Å": {"N129–H128": 1.01}, "stiff_vibrations_per_cm": [1664, 1666, 3451, 3573, 3575], "bonded_neighbours_Å": {"H128": "N129 1.01", "N129": "H132 1.01, H128 1.01, H131 1.01"}, "bader_charges_e": {"H128": 0.41, "N129": -1.23}, "homo_lumo_gap_eV": {"r²SCAN+rVV10": 6.21, "HSE06-D3(BJ)": 6.75}}, {"state": "the second leaving gas", "is": "a molecule of SiC₃H₉F", "lengths_Å": {"Si112–F127": 1.61}, "bonded_neighbours_Å": {"Si112": "F127 1.61, C113 1.86, C117 1.86, C121 1.86", "F127": "Si112 1.61"}, "bader_charges_e": {"Si112": 2.92, "F127": -0.86}, "homo_lumo_gap_eV": {"r²SCAN+rVV10": 7.29, "HSE06-D3(BJ)": 7.62}}]}, "structures": {"about": "Positions in Å of the reacting groups and the atoms that hold them, with the vacuum along +z. The minima and saddles are r²SCAN+rVV10's. The slab is periodic in its plane, so two bonded atoms may be printed a cell apart.", "the path's start": "Si81 5.04 12.26 12.82; C111 4.90 11.53 14.50; Si112 5.93 12.36 15.83; C113 5.62 14.22 15.81; H114 4.65 14.48 15.35; H115 5.66 14.66 16.81; H116 6.37 14.73 15.20; C117 5.42 11.65 17.49; H118 4.34 11.74 17.67; H119 5.65 10.58 17.53; H120 5.95 12.13 18.32; C121 7.75 12.02 15.56; H122 8.36 12.53 16.31; H123 7.97 10.95 15.62; H124 8.06 12.36 14.57; H125 3.85 11.55 14.81; H126 5.17 10.47 14.46; F127 1.79 11.25 16.21; H128 1.99 12.25 16.46; N129 2.25 13.61 16.76; H130 3.23 13.78 16.94; H131 1.97 14.19 15.97; H132 1.73 13.91 17.58", "the saddle": "Si81 5.13 12.34 12.83; C111 4.92 11.87 14.61; Si112 3.73 12.05 16.41; C113 3.48 13.61 17.45; H114 4.42 14.12 17.67; H115 2.75 14.32 17.07; H116 3.11 13.25 18.42; C117 2.50 10.67 16.68; H118 1.46 11.00 16.60; H119 2.63 9.87 15.94; H120 2.67 10.23 17.66; C121 5.24 11.35 17.36; H122 4.97 11.27 18.42; H123 5.52 10.35 17.02; H124 6.12 11.99 17.29; H125 4.23 11.01 14.52; H126 5.88 11.48 14.94; F127 2.57 12.80 15.10; H128 4.23 14.98 15.59; N129 4.84 14.62 14.86; H130 4.81 13.26 14.85; H131 4.49 14.97 13.96; H132 5.78 14.99 14.99", "the path's end": "Si81 5.07 12.32 12.81; C111 4.91 11.49 14.44; Si112 0.96 12.63 17.23; C113 0.83 14.43 17.65; H114 1.78 14.83 17.99; H115 0.51 15.01 16.78; H116 0.10 14.59 18.45; C117 -0.60 11.96 16.47; H118 -0.82 12.45 15.52; H119 -0.51 10.89 16.27; H120 -1.45 12.11 17.15; C121 1.52 11.62 18.68; H122 0.76 11.60 19.47; H123 1.72 10.59 18.38; H124 2.44 12.02 19.11; H125 4.17 10.68 14.41; H126 5.87 11.04 14.72; F127 2.15 12.49 16.12; H128 3.75 16.00 15.61; N129 3.56 15.05 15.31; H130 4.61 12.18 15.23; H131 4.16 14.88 14.50; H132 3.85 14.41 16.04"}, "notes_on_the_results": {"doubts": ["F127–H128 parted between the path's start and intermediate 1, where no saddle was located, so the saddles given are those of other parts of the step.", "One of the potential's lowest adsorbed complexes reacted as DFT relaxed it, by this step or another, so there may be a way with no barrier."]}, "run_times": ["relaxations with the learned potential PET-MAD and D3(BJ) (126 atoms): 191 s on 8 vCPUs (AMD EPYC).", "search for the step's paths with the learned potential PET-MAD and D3(BJ) (132 atoms): 6,869 s on 16 vCPUs (AMD EPYC).", "starts for a second search with the learned potential PET-MAD and D3(BJ) (132 atoms): 616 s on 8 vCPUs (AMD EPYC).", "searches for saddles and their ends with a learned potential, and not DFT (132 atoms): 101 s on one shared H100.", "search for the lowest product with the learned potential PET-MAD and D3(BJ), 2 runs (128 to 132 atoms): 374 to 444 s each on 16 vCPUs (Intel Xeon).", "first guesses at the step's saddles with the learned potential PET-MAD and D3(BJ) (128 atoms): 361 s on 16 vCPUs (Intel Xeon).", "relaxations with a learned potential, and not DFT (114 atoms): 23 s on one shared H100.", "checks of the proposed structures with the learned potential PET-MAD and D3(BJ) (128 atoms): 55 s on 8 vCPUs (AMD EPYC).", "search for adsorbed complexes with the learned potential PET-MAD and D3(BJ), 2 runs (132 atoms): 1,249 to 1,298 s each on 16 vCPUs (AMD EPYC).", "single points of a molecule or a capped cluster in HSE06-D3(BJ), ωB97M-V, r²SCAN+rVV10, in a triple-zeta basis, in PySCF, 9 runs (2 to 26 atoms): 9 to 200 s each on 8 vCPUs (AMD EPYC, Intel Xeon).", "CCSD(T) of a molecule or a capped cluster in a triple-zeta basis, with MP2 in a quadruple-zeta one, in PySCF, 6 runs (2 to 20 atoms): 5 to 274 s each on 8 vCPUs (AMD EPYC, Intel Xeon).", "CCSD(T) of a molecule or a capped cluster in a triple-zeta basis, with MP2 in a quadruple-zeta one, in PySCF, 3 runs (26 atoms): 778 to 1,200 s each on 16 vCPUs (AMD EPYC)."]}